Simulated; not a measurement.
{"formula": "YPt2In7", "space_group": "I4/mmm", "property": "optical response and colour of a metal", "method": {"name": "r²SCAN", "program": "dft", "known_error": "In our tests on 21 metals, its reflectance near 633 nm missed the measured one by 4 percentage points in the median, but by 19 to 28 in copper, TiN and AuAl₂, and in an earlier test by 38 in VN."}, "notes": ["The spectrum is that of independent particles, without local fields or spin–orbit coupling. The free electrons' damping isn't calculated, but taken as 0.1 eV. The transitions between bands are smeared by 0.1 eV, and their lifetimes, which would smooth peaks and dips, are left out.", "A reflectance is a flat surface's at normal incidence, and the colour is that of its mirror reflection in daylight. They and ε are means over polarisations. The film is free-standing and has that mean ε, and the sunlight is AM1.5G. The sphere is far smaller than the wavelength, and a value for a range is a mean over photon energy.", "The lowest plasmon is taken as the first energy at which ε₁ rises through zero with an ε₂ under 2, or under 5 if that zero is sharp. The strongest peak of energy loss can lie far higher. Over 8 eV ε₁ often grazes zero, so the plasmon can be many eV wide, and another zero could have counted. Its energy hasn't been tested against measurement."], "values": {"unscreened_plasma_energy_of_free_electrons_eV": 5.27, "least_unscreened_plasma_energy_over_polarisations_eV": 4.36, "polarisation_of_plasmon_and_onset": "across c", "lowest_plasmon_eV": 12.36, "interband_onset_eV": null, "reflectance_percent": {"450 nm": 57, "550 nm": 63, "633 nm": 61, "650 nm": 61}, "permittivity_at_633_nm": {"ε1": -4.3, "ε2": 26}, "interband_ε2": {"0.5 eV": 55, "0.75 eV": 37, "1 eV": 33, "1.25 eV": 29, "1.5 eV": 29, "2 eV": 26, "3 eV": 14, "5 eV": 6.7}, "plasmonic_quality_−ε1/ε2_at_633_nm": 0.17, "colour_CIELAB": {"L*": 83, "a*": -1, "b*": 5, "C*": 5}, "sunlight_absorbed_by_an_opaque_piece_percent": 36, "daylight_through_a_10_nm_film_percent": 20, "width_of_hyperbolic_range_eV": 0.0, "absorption_of_a_small_sphere_in_water_um2_per_um3": {"400 to 700 nm": 15, "700 to 1350 nm": 4.7}, "mean_interband_ε2_from_800_to_2500_nm": 35}, "structure": {"cell": {"a": 4.599, "c": 21.607}, "sites": [["Y", "2a", 0, 0, 0], ["Pt", "4e", 0, 0, 0.1739], ["In", "2b", 0, 0, 0.5], ["In", "4d", 0, 0.5, 0.25], ["In", "8g", 0, 0.5, 0.1058]], "relaxed_in": "r²SCAN", "starting_structure": "a guess, made by putting other elements into another crystal's structure, and relaxing or resizing it with learned potentials"}, "ground_state": {"method": "r²SCAN", "program": "dft", "energy_above_hull_meV_per_atom": 0, "magnetic_order": "none"}, "notes_on_the_results": {"notes": ["The free electrons' plasma energy is 5.27 eV (5.7 across c and 4.4 along c). The plasmon is given for light polarised across c, where the crystal conducts best. With the transitions between bands, the lowest plasmon lies at 12.36 eV, where that polarisation's ε₁ rises through zero and ε₂, with the free electrons' part, is 0.65.", "For light polarised across c, the ε₂ of the transitions between bands is already over 1 at 0.3 eV, the lowest energy that is looked at, so no onset is given. A clear window, in which it stays under 1 just above the plasmon, is looked for only where the plasmon lies under 5 eV.", "The absorption of a small sphere of it in water has no strong, clear peak between 0.5 and 5 eV, but rises to 79 μm² per μm³ by 5 eV. The sphere's plasmon needs ε₁ near −3.5 and a small ε₂.", "From 0.99 eV to 1.42 eV, ε₁ is negative for one polarisation and positive for another. But to count as hyperbolic it has to be larger in size than ε₂ in both, and no such range is 0.05 eV wide. Within that stretch it comes nearest at 1.28 eV, where ε is −9.5 + 27i across c and 1.7 + 37i along c."]}, "run_times": {"this_property": ["r²SCAN single point with independent-particle optics (10 atoms, 256 k-points, 80 empty bands, k·p interpolation between the k-points): 46 min on 4 vCPUs (AMD EPYC)."]}}